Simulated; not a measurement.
{"series": "Scattering at V3Si(100), ending in Si and V, with one point defect in a cell", "what_changes": "the defect", "about": "These values are gathered from the members' own records, and the series may have further members that aren't given here. A pair of members is compared in the methods that have both. The methods disagree on it if two put it in opposite orders, each by more than any stated margin, and it's otherwise too close to tell if one is within that margin. Signs are counted likewise. A percentage is null where the mean size is within the margin. Agreement between methods doesn't show that they're right.", "quantities": [{"quantity": "drift_lost", "methods_and_checks": ["Plane-wave PAW DFT in the DFT code gave the probabilities with which the face reflects each Bloch state at the Fermi level of a half-infinite crystal into each other one. Boltzmann's equation then gave what that costs a current along the face, with the crystal's own band velocities and one mean free path for all states. Nothing is fitted. Structures were relaxed in r²SCAN (with rVV10 under a sheet), in cells about 1 nm wide, but for steps and ordered layers. A learned potential first relaxed any defects and roughness, and annealed or melted any cover that was laid at random, which may have ordered. All methods share those structures. Faces and their endings were chosen by their geometry, and not by their energies. drift_lost is 0 for a face that keeps every electron's velocity along it, and 1 for a diffuse one, and it passes 1 where electrons are turned back. One minus it is the specularity that gives a thick film the same resistivity under Fuchs' boundary condition on this crystal's own Fermi surface. That isn't the one that the free-electron formula would fit, nor the share that keeps its wavevector. The added resistivity times the thickness is for one such face on a film that is much thicker than the mean free path, and doesn't depend on that path. Both are means over the current's directions in the face, unless one is named. A point defect's cross-section is the rise in drift_lost over the flat bare face's, times the area for each defect. The atoms are frozen. Left out are roughness on scales beyond the cell, any conduction by surface states or by a covering layer itself, collisions while an electron lingers at the face, and a thin film's own quantised bands. This method missed its lab check. The main method differed from 14 measured rises in resistivity of thin single-crystal films, of 6 elemental metals, by a factor of 1.8 on average (all too low), with a guessed roughness or cover and the other face diffuse. In the one magnet it was over fourfold too low. It differed from 12 measured effects of covering or roughening a face by a factor of 2.0 on average, and on differences between one metal's covers did hardly better than predicting none. Nearly all of those measurements are from one laboratory. No compound has a firm check. Earlier calculations of scattering at faces missed too. For adsorbates in eight small cells, a cutoff of 570 eV, a thicker slab and a denser self-consistent mesh each moved drift_lost by at most 1.5%, four times the summed k-points by at most 3% (but one bare face's by 7%), and a deeper and finer relaxation by at most 6%. Cells 1.5 times as wide moved it by at most 3% for four rough faces and by +13% for an oxidised one, and raised four lone adsorbates' cross-sections by 0 to 23%. A smearing of 0.2 eV can itself change a face's reflections. Quantum wave packets, in tight-binding models fitted to DFT, were run on wide unrelaxed films 4 to 10 nm thick, with a lifetime of 15 fs. Their rise over the bulk's resistivity was the following multiple of this model's for the same finite film: 1.07 to 1.4 for rough Cu(111) and Cu(100), 1.4 to 1.6 for rough Rh(111), 1.6 to 2.4 for rough Mo(100), 0.8 to 0.9 for flat Cu(111), 1.2 to 1.3 for flat Rh(111), and 1.6 to 1.9 for flat Mo(100). On flat Cu(100) they gave a rise of 2 to 4%, where this model gives under 0.5%."], "members": [{"member": "flat and bare"}, {"member": "one adsorbed C in the cell"}, {"member": "one adsorbed Cl in the cell"}, {"member": "one adsorbed F in the cell"}, {"member": "one adsorbed H in the cell"}, {"member": "one adsorbed N in the cell"}, {"member": "one adsorbed O in the cell"}]}]}